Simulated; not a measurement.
{"formula": "Ta2Ga", "space_group": "I4/mcm", "property": "optical response and colour of a metal", "method": {"name": "r²SCAN", "program": "dft", "known_error": "In our tests on 21 metals, its reflectance near 633 nm missed the measured one by 4 percentage points in the median, but by 19 to 28 in copper, TiN and AuAl₂, and in an earlier test by 38 in VN."}, "notes": ["The spectrum is that of independent particles, without local fields or spin–orbit coupling. The free electrons' damping isn't calculated, but taken as 0.1 eV. The transitions between bands are smeared by 0.1 eV, and their lifetimes, which would smooth peaks and dips, are left out.", "A reflectance is a flat surface's at normal incidence, and the colour is that of its mirror reflection in daylight. They and ε are means over polarisations. The film is free-standing and has that mean ε, and the sunlight is AM1.5G. The sphere is far smaller than the wavelength, and a value for a range is a mean over photon energy.", "The lowest plasmon is taken as the first energy at which ε₁ rises through zero with an ε₂ under 2, or under 5 if that zero is sharp. The strongest peak of energy loss can lie far higher. Over 8 eV ε₁ often grazes zero, so the plasmon can be many eV wide, and another zero could have counted. Its energy hasn't been tested against measurement."], "caution": "The crystal's structure or ground state is in some doubt; see the notes after the results.", "values": {"unscreened_plasma_energy_of_free_electrons_eV": 3.98, "least_unscreened_plasma_energy_over_polarisations_eV": 3.26, "polarisation_of_plasmon_and_onset": "along c", "lowest_plasmon_eV": 19.5, "interband_onset_eV": null, "reflectance_percent": {"450 nm": 51, "550 nm": 52, "633 nm": 53, "650 nm": 52}, "permittivity_at_633_nm": {"ε1": 8.1, "ε2": 24}, "interband_ε2": {"0.5 eV": 37, "0.75 eV": 25, "1 eV": 25, "1.25 eV": 23, "1.5 eV": 21, "2 eV": 23, "3 eV": 19, "5 eV": 10}, "colour_CIELAB": {"L*": 77, "a*": 1, "b*": 1, "C*": 1}, "sunlight_absorbed_by_an_opaque_piece_percent": 46, "daylight_through_a_10_nm_film_percent": 20, "width_of_hyperbolic_range_eV": 0.0, "absorption_of_a_small_sphere_in_water_um2_per_um3": {"400 to 700 nm": 11, "700 to 1350 nm": 4.9}, "mean_interband_ε2_from_800_to_2500_nm": 25}, "structure": {"cell": {"a": 6.277, "c": 5.102}, "sites": [["Ta", "8h", 0.1567, 0.6567, 0], ["Ga", "4a", 0, 0, 0.25]], "relaxed_in": "r²SCAN", "starting_structure": "a calculated one from the Open Quantum Materials Database"}, "ground_state": {"method": "r²SCAN", "program": "dft", "energy_above_hull_meV_per_atom": 0, "magnetic_order": "none"}, "notes_on_the_results": {"notes": ["The free electrons' plasma energy is 3.98 eV (3.3 across c and 5.1 along c). The plasmon is given for light polarised along c, where the crystal conducts best. That polarisation's ε₁ first rises through zero at 1.53 eV, but with an ε₂ of 18 that is too damped to count as a plasmon. The lowest zero that is sharp, or has little loss, is the plasmon at 19.50 eV.", "Up to 8 eV, the mean ε₂ of the transitions between bands has a local peak of 12 at 7.5 eV. For light polarised along c, the ε₂ of the transitions between bands is already over 1 at 0.3 eV, the lowest energy that is looked at, so no onset is given. A clear window, in which it stays under 1 just above the plasmon, is looked for only where the plasmon lies under 5 eV.", "At 633 nm, depending on the polarisation, it reflects 54% across c and 50% along c, a contrast of 4 points.", "The absorption of a small sphere of it in water has no strong, clear peak between 0.5 and 5 eV, but rises to 40 μm² per μm³ by 5 eV. The sphere's plasmon needs ε₁ near −3.5 and a small ε₂.", "From 3.30 eV to 4.32 eV, ε₁ is negative for one polarisation and positive for another, and that is the widest of several such stretches. But to count as hyperbolic it has to be larger in size than ε₂ in both, and no such range is 0.05 eV wide. Within that stretch it comes nearest at 3.98 eV, where ε is −1.8 + 11i across c and 1.6 + 9.7i along c.", "The remaining notes are on the crystal's structure and ground state.", "Learned potentials relaxed some other structures of this formula and put them higher, and DFT didn't calculate them, so one may still be lower."]}, "run_times": {"this_property": ["r²SCAN single point with independent-particle optics (6 atoms, 9×9×9 k-mesh, 51 empty bands): 7.7 min on 4 vCPUs (AMD EPYC)."]}}